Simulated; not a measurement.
{"formula": "Pb2(HF2)F3", "space_group": "Cmcm", "property": "orbital make-up of the electronic states", "method": {"name": "r²SCAN+rVV10, with Löwdin's projections of the states", "program": "our DFT code", "known_error": "In our tests on 61 crystals, our DFT code and VASP agreed within 0.05 eV on a centre and 1 point on a share nine times in ten, but another choice of orbitals often changes a share by 10 to 60% of itself, and typically moves a centre by 0.1 eV, or by 0.3 for an early metal's d and 0.7 for a metal's p."}, "notes": ["Our DFT code projects the states on free atoms' orbitals, made orthogonal by Löwdin's method, and our own script averages over energy, so counts and shares are approximate.", "A shell's centre is the mean energy of the middle 80% of its filled states, over all its element's atoms, and its marks are the means around their 10% and 90% points. Its count includes its share of the bonds, so a formally empty shell has one too.", "What a shell has below the lowest energy that is counted, as in the 2s bands of N, O and F, is left out, so its count can be short.", "Energies are from the valence-band top, and states are counted down to −12 eV, or −17 for Pb 6s. A shell may have gaps between its marks, so its centre is a mean and needn't be a level. Weight in a distant band can pull a mark far out, and the centre too.", "The shares of the highest filled and the lowest empty state are means over any states that are degenerate with them. Those within 0.3 eV can differ, since a flatter band nearby can outweigh that state.", "The rest of the states lies in shells that aren't named, such as most elements' outer s, or in no orbital, as between the atoms.", "These states are calculated without spin–orbit coupling, which would split Pb 6p.", "The remaining notes are on the crystal's structure and ground state.", "Without spin–orbit coupling, the gap in r²SCAN+rVV10 of a halide of Tl or Pb is typically about 10% too narrow.", "With spin–orbit coupling a gap in r²SCAN+rVV10 is usually too narrow, so it needn't be nearer the real one than the gap without."], "values": {"filled_shells": {"Pb 6s": {"electrons_per_atom": 1.9, "centre_eV": -4.62, "lower_mark_eV": -7.2, "upper_mark_eV": -0.5}, "Pb 6p": {"electrons_per_atom": 0.7, "centre_eV": -3.32, "lower_mark_eV": -4.4, "upper_mark_eV": -1.3}, "H 1s": {"electrons_per_atom": 0.3, "centre_eV": -6.97, "lower_mark_eV": -7.6, "upper_mark_eV": -5.8}, "F 2p": {"electrons_per_atom": 5.6, "centre_eV": -2.96, "lower_mark_eV": -5.5, "upper_mark_eV": -1.8}}, "shares_within_0.3_eV_of_the_valence_band_top_percent": {"F 2p": 57, "Pb 6s": 37, "Pb 6p": 6, "the rest": 1}, "shares_within_0.3_eV_of_the_conduction_band_bottom_percent": {"Pb 6p": 81, "F 2p": 8, "H 1s": 1, "the rest": 10}, "shares_of_the_highest_filled_state_percent": {"F 2p": 56, "Pb 6s": 38, "Pb 6p": 6, "the rest": 1}, "shares_of_the_lowest_empty_state_percent": {"Pb 6p": 80, "F 2p": 9, "H 1s": 1, "the rest": 10}}, "structure": {"cell": {"a": 4.581, "b": 15.199, "c": 9.929}, "sites": [["Pb", "8f", 0, 0.1462, 0.0282], ["H", "4c", 0, 0.9973, 0.25], ["F", "4c", 0, 0.1809, 0.25], ["F", "8f", 0, 0.0025, 0.6362], ["F", "8f", 0, 0.3041, 0.5262]], "relaxed_in": "r²SCAN+rVV10", "starting_structure": "a calculated one from the Alexandria database"}, "ground_state": {"method": "r²SCAN+rVV10", "program": "our DFT code", "energy_above_hull_meV_per_atom": 134, "magnetic_order": "none"}, "run_times": {"this_property": ["Our DFT code, r²SCAN+rVV10 single point with density of states (16 atoms, 108 k-points, 1,014-point k-mesh for the density of states): 55 s on 16 vCPUs (Intel Xeon)."]}}